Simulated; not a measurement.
{"formula": "CsAgPuBr5", "space_group": "C2/c", "property": "effective masses", "method": {"name": "r²SCAN+rVV10 without spin–orbit coupling or phonons, as the bare bands' conductivity masses, averaged over each edge's carriers at 300 K", "program": "The DFT code and BoltzTraP2 26.3.1"}, "notes": ["A carrier's mass is the harmonic mean over directions.", "The distance to the next band is the least at one k-point, among the states within 0.1 eV of the edge.", "A density-of-states mass is that of one band with both spins which would hold as many carriers.", "The moments are held in their order, which a real crystal may have lost at 300 K. Another order, even of nearly the same energy, can halve or double a heavy mass.", "Values are capped at 50 mₑ. A heavier mass is only rough, and the interpolation's noise can make it far too light.", "In reality an actinide's 5f bands are much changed by spin–orbit coupling and by correlation, which are left out, so the figures for any edge that is made of them are only a rough guide.", "Coordinates of k are in the reciprocal axes of the conventional cell.", "The remaining notes are on the crystal's structure and ground state.", "A partly filled 5f shell has several states in r²SCAN, and a calculation can end in one that is up to 0.1 eV per atom above the lowest, with another gap and another ranking of the magnetic orders.", "r²SCAN puts the filled 5f levels of plutonium too high and the empty ones too low, so the real gap may be much wider than r²SCAN's, as it was by 1.5 to 2 eV in our tests of three dioxides.", "With spin–orbit coupling a gap in r²SCAN+rVV10 is usually too narrow, so it needn't be nearer the real one than the gap without.", "r²SCAN+rVV10 can choose the wrong magnetic order, or give one to a crystal that really has none."], "caution": "Some of these results are doubtful; see the notes after them.", "values": {"electron_mass_mₑ": 28, "electron_masses_by_direction_mₑ": {"at 5° from c": 18, "along b": 27, "at 5° from the normal to the bc plane": "over 50"}, "electron_density_of_states_mass_mₑ": 11, "effective_density_of_conduction_states_at_300_K_per_cm3": 9e+20, "conduction_bottom_at": "zone-boundary point k = (0, 1, 0)", "distance_to_the_next_conduction_band_of_its_spin_eV": 0.0, "distance_to_the_conduction_bottom_of_the_other_spin_eV": 1.68, "hole_mass_mₑ": "over 50", "hole_masses_by_direction_mₑ": {"along c": "over 50", "along b": "over 50", "normal to the bc plane": "over 50"}, "hole_density_of_states_mass_mₑ": 19, "effective_density_of_valence_states_at_300_K_per_cm3": 2e+21, "valence_top_at": "zone-boundary point k = (0.5, 0.5, 0)", "distance_to_the_next_valence_band_of_its_spin_eV": 0.0, "distance_to_the_valence_top_of_the_other_spin_eV": 0.99}, "structure": {"cell": {"a": 9.244, "b": 12.735, "c": 10.661, "beta": 108.7}, "sites": [["Cs", "4e", 0, 0.3613, 0.25], ["Ag", "4e", 0, 0.6816, 0.25], ["Pu", "4a", 0, 0, 0], ["Br", "4e", 0, 0.0835, 0.25], ["Br", "8f", 0.1134, 0.2039, 0.5932], ["Br", "8f", 0.1946, 0.4254, 0.9575]], "relaxed_in": "r²SCAN+rVV10", "starting_structure": "a calculated one from the Alexandria database"}, "ground_state": {"method": "r²SCAN+rVV10", "program": "dft", "energy_above_hull_meV_per_atom": 63, "magnetic_order": "ferromagnetic", "kind_of_order_is_decided_in_this_method": false}, "notes_on_the_results": {"notes": ["Electrons, whose edge lies at the zone-boundary point k = (0, 1, 0): 18.3 mₑ at 5° from c, 27.2 along b and 60 at 5° from the normal to the bc plane, with a harmonic mean of 27.7. Their density-of-states mass, that of one band with both spins which would hold as many carriers as all their valleys do, is 10.9 mₑ. At the edge's own wavevector, the next band of its spin lies 0.06 eV higher. Among the states within 0.1 eV of the edge, that vertical distance falls to zero. The other spin's edge lies about 1.68 eV higher.", "The valence band comes within 0.02 eV of its top at the zone-boundary point k = (0, 1, 0) too.", "Holes, whose edge lies at the zone-boundary point k = (0.5, 0.5, 0): 97 mₑ along c, over 9000 along b and over 9000 normal to the bc plane, with a harmonic mean of 290. Their band comes within 0.02 eV of that edge at the zone-boundary point k = (0, 1, 0), where the gap counts as direct. Their density-of-states mass, that of one band with both spins which would hold as many carriers as all their valleys do, is 18.7 mₑ. At the edge's own wavevector, the next band of its spin lies 0.02 eV lower. Among the states within 0.1 eV of the edge, that vertical distance falls to zero. The other spin's edge lies about 0.99 eV lower.", "HSE06 puts the valence top at Γ, so the holes' masses may differ from these.", "The gap of these bands, 1.03 eV, is well under HSE06's, 3.18, so their edges may be other states than the real ones, or have other shapes.", "A check of the slopes at some points suggests that the interpolation makes the holes about 8% too heavy.", "The remaining notes are on the crystal's structure and ground state.", "The ground state's moments on plutonium are the spins alone, without the orbital moments that spin–orbit coupling brings. The real moments on plutonium, and their order, may be quite different, or they may vanish.", "The magnetic order is undecided, since the lowest states are too close to rank with confidence."], "on_the_method": {"known_error": "We have no test on magnets or on bands as narrow as its electrons' and holes', whose masses depend strongly on the functional, and whose real carriers often hop as small polarons."}}, "run_times": {"this_property": ["r²SCAN+rVV10 single point with band energies, 5 runs (16 atoms, 96 k-points, spin-polarised): from 2.5 min (bands at 32 k-points) to 7.7 min (bands at 320 k-points) on 16 vCPUs (Intel Xeon), summing to 23 min.", "BoltzTraP2, band interpolation and Boltzmann transport (16 atoms, 10 bands, 192 irreducible k-points): 3 s on 4 vCPUs (AMD EPYC).", "Together these used 6.1 vCPU-hours."]}}